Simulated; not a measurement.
{"series": "Responses to fields and strains: Fluorite oxides with 2 Sr on cation sites and 2 anion vacancies, in a cell of 32 formula units, as a (001) film at +2% strain", "what_changes": "the host", "about": "These values are gathered from the members' own records, and the series may have further members that aren't given here. A pair of members is compared in the methods that have both. The methods disagree on it if two put it in opposite orders, each by more than any stated margin, and it's otherwise too close to tell if one is within that margin. Signs are counted likewise. A percentage is null where the mean size is within the margin. Agreement between methods doesn't show that they're right.", "quantities": [{"quantity": "the polar phase's static permittivity normal to the film", "methods_and_checks": ["DFT, for one domain at 0 K, from structures that the learned potential PET-MAD proposed. Each functional has its own relaxations. Against measurements, the static permittivity of stress-free cells in r²SCAN+rVV10 had errors of −31 to +145% (8 values) in HfO2 and its alloys and −11 to +27% (6 values) in ZrO2 and its alloys."], "members": [{"member": "Hf0.5Zr0.5O2", "r²SCAN+rVV10": 27.3, "r²SCAN": 28.7, "PBEsol": 28.3, "LDA": 26.1}, {"member": "HfO2", "r²SCAN+rVV10": 24.7, "r²SCAN": 26.3, "PBEsol": 26.0, "LDA": 23.7}, {"member": "ZrO2", "r²SCAN+rVV10": 30.9, "r²SCAN": 32.4, "PBEsol": 31.8, "LDA": 29.2}], "agreement": {"margin": 0.3, "all methods": {"on_each_member's_sign": {"agree": 3, "disagree": 0}, "on_each_pair's_order": {"agree": 3, "disagree": 0}}, "r²SCAN against r²SCAN+rVV10": {"on_each_member's_sign": {"agree": 3, "disagree": 0}, "on_each_pair's_order": {"agree": 3, "disagree": 0}, "mean_difference": 1.5, "mean_absolute_difference_as_percent_of_the_mean_size": 5.4, "mean_absolute_difference_in_changes_between_members_as_percent_of_their_mean_size": 3.2}, "PBEsol against r²SCAN+rVV10": {"on_each_member's_sign": {"agree": 3, "disagree": 0}, "on_each_pair's_order": {"agree": 3, "disagree": 0}, "mean_difference": 1.07, "mean_absolute_difference_as_percent_of_the_mean_size": 3.9, "mean_absolute_difference_in_changes_between_members_as_percent_of_their_mean_size": 6.5}, "LDA against r²SCAN+rVV10": {"on_each_member's_sign": {"agree": 3, "disagree": 0}, "on_each_pair's_order": {"agree": 3, "disagree": 0}, "mean_difference": -1.3, "mean_absolute_difference_as_percent_of_the_mean_size": 4.7, "mean_absolute_difference_in_changes_between_members_as_percent_of_their_mean_size": 11.3}}}, {"quantity": "the polar phase's e33, in C/m²", "methods_and_checks": ["DFT, for one domain at 0 K, from structures that the learned potential PET-MAD proposed. Each functional has its own relaxations. Signs are for an axis along the polarisation, as counted from the fluorite structure. This quantity wasn't checked against measurements in HfO2 or ZrO2."], "members": [{"member": "Hf0.5Zr0.5O2", "r²SCAN+rVV10": -1.98, "r²SCAN": -1.97, "PBEsol": -1.89, "LDA": -2.0}, {"member": "HfO2", "r²SCAN+rVV10": -1.99, "r²SCAN": -2.07, "PBEsol": -1.93, "LDA": -1.93}, {"member": "ZrO2", "r²SCAN+rVV10": -2.1, "r²SCAN": -2.0, "PBEsol": -2.0, "LDA": -2.14}], "agreement": {"margin": 0.015, "all methods": {"on_each_member's_sign": {"agree": 3, "disagree": 0}, "on_each_pair's_order": {"agree": 1, "disagree": 2}}, "r²SCAN against r²SCAN+rVV10": {"on_each_member's_sign": {"agree": 3, "disagree": 0}, "on_each_pair's_order": {"agree": 1, "disagree": 1, "too_close_to_tell": 1}, "mean_difference": 0.01, "mean_absolute_difference_as_percent_of_the_mean_size": 3.1, "mean_absolute_difference_in_changes_between_members_as_percent_of_their_mean_size": 150.0}, "PBEsol against r²SCAN+rVV10": {"on_each_member's_sign": {"agree": 3, "disagree": 0}, "on_each_pair's_order": {"agree": 2, "disagree": 0, "too_close_to_tell": 1}, "mean_difference": 0.0833, "mean_absolute_difference_as_percent_of_the_mean_size": 4.1, "mean_absolute_difference_in_changes_between_members_as_percent_of_their_mean_size": 33.3}, "LDA against r²SCAN+rVV10": {"on_each_member's_sign": {"agree": 3, "disagree": 0}, "on_each_pair's_order": {"agree": 2, "disagree": 0, "too_close_to_tell": 1}, "mean_difference": 0.0, "mean_absolute_difference_as_percent_of_the_mean_size": 2.0, "mean_absolute_difference_in_changes_between_members_as_percent_of_their_mean_size": 83.3}}}, {"quantity": "the polar phase's d33 with its plane clamped, in pm/V", "methods_and_checks": ["DFT, for one domain at 0 K, from structures that the learned potential PET-MAD proposed. Each functional has its own relaxations. Signs are for an axis along the polarisation, as counted from the fluorite structure. This quantity wasn't checked against measurements in HfO2 or ZrO2."], "members": [{"member": "Hf0.5Zr0.5O2", "r²SCAN+rVV10": -6.26, "r²SCAN": -6.31, "PBEsol": -6.2, "LDA": -6.26}, {"member": "HfO2", "r²SCAN+rVV10": -6.04, "r²SCAN": -6.44, "PBEsol": -6.11, "LDA": -5.85}, {"member": "ZrO2", "r²SCAN+rVV10": -6.81, "r²SCAN": -6.6, "PBEsol": -6.69, "LDA": -6.87}], "agreement": {"margin": 0.05, "all methods": {"on_each_member's_sign": {"agree": 3, "disagree": 0}, "on_each_pair's_order": {"agree": 2, "disagree": 1}}, "r²SCAN against r²SCAN+rVV10": {"on_each_member's_sign": {"agree": 3, "disagree": 0}, "on_each_pair's_order": {"agree": 2, "disagree": 1}, "mean_difference": -0.08, "mean_absolute_difference_as_percent_of_the_mean_size": 3.5, "mean_absolute_difference_in_changes_between_members_as_percent_of_their_mean_size": 79.2}, "PBEsol against r²SCAN+rVV10": {"on_each_member's_sign": {"agree": 3, "disagree": 0}, "on_each_pair's_order": {"agree": 3, "disagree": 0}, "mean_difference": 0.0367, "mean_absolute_difference_as_percent_of_the_mean_size": 1.3, "mean_absolute_difference_in_changes_between_members_as_percent_of_their_mean_size": 24.7}, "LDA against r²SCAN+rVV10": {"on_each_member's_sign": {"agree": 3, "disagree": 0}, "on_each_pair's_order": {"agree": 3, "disagree": 0}, "mean_difference": 0.0433, "mean_absolute_difference_as_percent_of_the_mean_size": 1.3, "mean_absolute_difference_in_changes_between_members_as_percent_of_their_mean_size": 32.5}}}, {"quantity": "the monoclinic phase's static permittivity normal to the film, with its long axis (when stress-free) in the film's plane and its twofold axis in the film's plane", "methods_and_checks": ["DFT, for one domain at 0 K, from structures that the learned potential PET-MAD proposed. Each functional has its own relaxations. Against measurements, the static permittivity of stress-free cells in r²SCAN+rVV10 had errors of −31 to +145% (8 values) in HfO2 and its alloys and −11 to +27% (6 values) in ZrO2 and its alloys."], "members": [{"member": "Hf0.5Zr0.5O2", "r²SCAN+rVV10": 20.6, "r²SCAN": 21.1, "PBEsol": 21.7, "LDA": 20.5}, {"member": "HfO2", "r²SCAN+rVV10": 19.3, "r²SCAN": 19.7, "PBEsol": 20.3, "LDA": 19.4}, {"member": "ZrO2", "note": "In r²SCAN+rVV10 the monoclinic cell lies 25% of the way from the pure phase to the tetragonal phase, so its permittivity can be far from an undistorted one's.", "r²SCAN+rVV10": 23.3, "r²SCAN": 23.7, "PBEsol": 23.9, "LDA": 22.4}], "agreement": {"margin": 0.2, "all methods": {"on_each_member's_sign": {"agree": 3, "disagree": 0}, "on_each_pair's_order": {"agree": 3, "disagree": 0}}, "r²SCAN against r²SCAN+rVV10": {"on_each_member's_sign": {"agree": 3, "disagree": 0}, "on_each_pair's_order": {"agree": 3, "disagree": 0}, "mean_difference": 0.433, "mean_absolute_difference_as_percent_of_the_mean_size": 2.1, "mean_absolute_difference_in_changes_between_members_as_percent_of_their_mean_size": 2.5}, "PBEsol against r²SCAN+rVV10": {"on_each_member's_sign": {"agree": 3, "disagree": 0}, "on_each_pair's_order": {"agree": 3, "disagree": 0}, "mean_difference": 0.9, "mean_absolute_difference_as_percent_of_the_mean_size": 4.3, "mean_absolute_difference_in_changes_between_members_as_percent_of_their_mean_size": 12.5}, "LDA against r²SCAN+rVV10": {"on_each_member's_sign": {"agree": 3, "disagree": 0}, "on_each_pair's_order": {"agree": 3, "disagree": 0}, "mean_difference": -0.3, "mean_absolute_difference_as_percent_of_the_mean_size": 1.7, "mean_absolute_difference_in_changes_between_members_as_percent_of_their_mean_size": 25.0}}}]}